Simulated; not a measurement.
{"formula": "Ga2O3", "crystal": "β-Ga2O3", "space_group": "C2/m", "property": "how much a point defect lowers the lattice thermal conductivity", "of": {"defect": "Mn on Ga's site", "site": "4i (0.3412, 0, 0.1853)", "charge": 1, "unpaired_electrons": 3, "guest's_distance_from_that_site_in_r²SCAN_Å": 0.05, "masses_amu": {"Mn": 54.9, "Ga": 69.7}, "1e20_per_cm3_as_percent_of_the_atoms": 0.11}, "series": ["Defects on Ga's site in β-Ga2O3, at a charge of +1, as scatterers of heat", "Mn on Ga's site in β-Ga2O3, at each charge, as a scatterer of heat", "Mn on Ga's site in different crystals, at a charge of +1, as a scatterer of heat"], "method": {"programs": "VASP 6.6.1 for the forces, phono3py 4.13 for three-phonon scattering and the Boltzmann equation, FourPhonon 1.3 for four-phonon scattering, and our own scripts for the sum over the three lowest branches, isotope scattering (by Tamura's formula), relaxations, force constants and T-matrix", "steps": ["The defect's spin and starting structure were taken from a separate search of ours in VASP, among several structures. By that search's energies in r²SCAN, set against HSE06's band edges, this is its stable charge for Fermi levels from 0 to 2.69 eV above the valence-band top, in a gap of 4.2 eV.", "It was relaxed in r²SCAN in supercells of 90 and 160 sites, and from r²SCAN's structure in HSE06 and in PBEsol in 90, each at that method's own lattice constants, in a uniform background charge, with its spin held. Its distances and stretching constants are given for the large supercell in r²SCAN, and for the small one in the other two. ", "In each of those, force constants were calculated for the guest and its first neighbours, and for any far-moved or spin-bearing atoms and their neighbours, by moves of ±0.02 Å, with symmetry used for equivalent atoms. In r²SCAN's small supercell that was done for the nearest 16 atoms, out to about the second neighbours, and every method takes the outer ones' part from there. HSE06 and PBEsol take the change from the small supercell to the large one from r²SCAN. Further out, to about 9 Å, the change in the force constants comes from the defect's strain and the pure crystal's third-order constants.", "Each phonon's rate of scattering is the T-matrix's, which holds to all orders for one defect in an endless crystal (after Mingo and others, 2010). It's averaged over the defect's orientations, multiplied by the concentration, and added to the phonon's other rates. A rate that is given for a frequency is a weighted mean over the phonons within about 12% of it, each scaled to it as the fourth power (or within about 20% and as the square, for the pure crystal's). So near a sharp resonance it can be far from the rate at that very frequency. Mass and bonds interfere, so their separate parts don't add up to the whole. A resonance here is a frequency at which one scattering channel's phase shift rises through an odd multiple of π/2, where that channel scatters as strongly as it can. It may be sharp or very broad, and is counted only if the shift goes on by at least 0.1π before it falls back. The shifts are found with the crystal's spectrum smoothed over about 0.2% of its highest frequency, so a resonance that needs a sharper feature of that spectrum, such as a flat band's edge, isn't counted. In 200 tests on coarser grids of frequencies and wavevectors, 96% gave the same result within 3%. In the others the lowest resonance moved by up to 60%, or was found on only one grid.", "The pure crystal was relaxed in each method, at 0 K and with no thermal expansion. HSE06's was relaxed in r²SCAN with the hybrid's change in the forces and stress added, as found in a supercell of 90 atoms.", "Its harmonic force constants come from moving each atom by ±0.02 Å, in r²SCAN in a supercell of 160 atoms. HSE06's and PBEsol's are those, plus the method's own difference from r²SCAN in 90 atoms. Each supercell has one k-point, away from Γ, and a cutoff of 420 eV. The dipoles' long-range part has VASP's Born charges in PBEsol, and the electronic permittivity in r²SCAN from our DFT code. It's multiplied by 1.05 in HSE06 and 0.91 in PBEsol, as fitted to their distant force constants.", "Its third- and fourth-order constants were fitted to the forces in small, randomly shaken supercells, in r²SCAN and in PBEsol. HSE06 has no fit of its own. It takes r²SCAN's, with the third order multiplied by 0.99, the ratio of the two methods' cubic forces in one shaken supercell.", "The conductivity is the lattice's alone, with three-phonon, four-phonon and natural isotope scattering, and is a mean over directions unless one is named. Relaxation times were summed over a mesh of 2,990 wavevectors, except in the three lowest branches, which our own script summed over 6,000 distinct ones that crowd towards Γ. There the three- and four-phonon rates are interpolated, with the three-phonon ones near Γ calculated on meshes two and four times as fine. For longer waves than were calculated, both are taken to fall as the square of the frequency. What the full solution of the Boltzmann equation adds to the relaxation times' result was taken from a mesh of 126 wavevectors, and the tunnelling between branches was added."], "known_error": "This method missed our pass mark against measurements at 300 K. For 11 impurities that give few free carriers, r²SCAN's added thermal resistivity is typically off by a factor of 1.6, either way, where the mark was 1.5. The worst three are off by 2.5 to 3, and the conductivity itself typically by 22%. Of 21 pairs of their samples that differ clearly, 15 are in the right order. A twelfth impurity gave no result. No oxide is in that check. It's much worse for dopants that give free carriers. For five in Si, 3C-SiC and GaN, the measured added resistivity is typically four times r²SCAN's, and can be far more, probably because the carriers' own scattering is left out. So these values aren't those of a crystal with that many free carriers. The change in the force constants is cut off beyond the nearest atoms, in every method alike. Against r²SCAN's own forces for a frozen sound wave, on ten dopants, that put the bonds' part of the scattering off by about 10% in the middle of the acoustic band, and by a typical factor of 1.5 (2.7 at worst) at the lowest frequencies tested, either way. Against published calculations of 12 defects, r²SCAN's added resistivity is within 40% for nine. For three shallow dopants it's about two to four times smaller than theirs, which we haven't explained."}, "results": {"r²SCAN": {"mean_conductivity_at_300_K_without_free_carriers_W_per_m_K": {"pure": 19.0, "1e17 per cm³": 19.0, "1e18 per cm³": 19.0, "1e19 per cm³": 18.9, "1e20 per cm³": 18.1, "1e21 per cm³": 14.1}, "defects_per_cm3_that_lower_it_by": {"a tenth": 2.4e+20, "half": "over 1e21"}, "with_1e20_defects_per_cm3": {"fall_at_300_K_percent": 4.7, "added_thermal_resistivity_at_300_K_m_K_per_kW": 2.6, "conductivity_at_300_K_with_part_of_the_scattering_W_per_m_K": {"the change of mass alone": 18.9, "the change of the bonds alone": 18.2}, "other_conductivities_W_per_m_K": {"along a, at 300 K": {"pure": 14.1, "with_defects": 13.6}, "along b, at 300 K": {"pure": 24.5, "with_defects": 23.1}, "across a and b, at 300 K": {"pure": 18.6, "with_defects": 17.8}, "at 200 K": {"pure": 32.5, "with_defects": 29.9}, "at 400 K": {"pure": 13.6, "with_defects": 13.1}, "at 600 K": {"pure": 8.71, "with_defects": 8.54}, "with boundaries that limit free paths to 20 nm, at 300 K": {"pure": 6.17, "with_defects": 5.87}, "with boundaries that limit free paths to 100 nm, at 300 K": {"pure": 10.2, "with_defects": 9.6}, "with boundaries that limit free paths to 1000 nm, at 300 K": {"pure": 15.0, "with_defects": 14.2}}, "below_which_half_of_the_heat_is_carried_by_relaxation_times_at_300_K": {"frequency_THz": {"pure": 2.3}, "free_path_nm": {"pure": 79}}, "mean_scattering_rates_of_phonons_at_300_K_per_ns": {"1 THz": {"by_the_defects": 0.065, "by_their_mass_alone": 0.0036, "by_their_bonds_alone": 0.062, "in_the_pure_crystal": 16}, "1.5 THz": {"by_the_defects": 0.36, "by_their_mass_alone": 0.019, "by_their_bonds_alone": 0.34, "in_the_pure_crystal": 36}, "2 THz": {"by_the_defects": 1.5, "by_their_mass_alone": 0.069, "by_their_bonds_alone": 1.5, "in_the_pure_crystal": 63}, "3 THz": {"by_the_defects": 7.0, "by_their_mass_alone": 0.34, "by_their_bonds_alone": 6.7, "in_the_pure_crystal": 130}, "4 THz": {"by_the_defects": 28, "by_their_mass_alone": 2.7, "by_their_bonds_alone": 26, "in_the_pure_crystal": 210}, "6 THz": {"by_the_defects": 37, "by_their_mass_alone": 5.3, "by_their_bonds_alone": 30, "in_the_pure_crystal": 320}}}, "lowest_resonance": "none up to 7.8 THz, below which over 90% of the pure crystal's heat is carried", "the_guest's_neighbours": [{"to": "2 O", "distance_Å": 1.88, "stretching_constant_eV_per_Å2": 7.9}, {"to": "1 O", "distance_Å": 1.89, "stretching_constant_eV_per_Å2": 7.2}, {"to": "1 O", "distance_Å": 1.94, "stretching_constant_eV_per_Å2": 5.2}, {"to": "2 O", "distance_Å": 1.98, "stretching_constant_eV_per_Å2": 3.5}], "Ga's_neighbours_in_the_pure_crystal": [{"to": "3 O", "distance_Å": 1.95, "stretching_constant_eV_per_Å2": 6.1}, {"to": "1 O", "distance_Å": 2.01, "stretching_constant_eV_per_Å2": 3.3}, {"to": "2 O", "distance_Å": 2.08, "stretching_constant_eV_per_Å2": 1.2}], "principal_stiffnesses_against_moving_that_atom_alone_eV_per_Å2": {"Mn": [24.4, 28.2, 29.8], "Ga in the pure crystal": [13.7, 18.4, 19.8]}}, "HSE06": {"mean_conductivity_at_300_K_without_free_carriers_W_per_m_K": {"pure": 16.4, "1e17 per cm³": 16.4, "1e18 per cm³": 16.4, "1e19 per cm³": 16.4, "1e20 per cm³": 15.7, "1e21 per cm³": 12.4}, "defects_per_cm3_that_lower_it_by": {"a tenth": 2.7e+20, "half": "over 1e21"}, "with_1e20_defects_per_cm3": {"fall_at_300_K_percent": 4.3, "added_thermal_resistivity_at_300_K_m_K_per_kW": 2.7, "conductivity_at_300_K_with_part_of_the_scattering_W_per_m_K": {"the change of mass alone": 16.4, "the change of the bonds alone": 15.8}, "other_conductivities_W_per_m_K": {"along a, at 300 K": {"pure": 12.1, "with_defects": 11.7}, "along b, at 300 K": {"pure": 20.9, "with_defects": 19.8}, "across a and b, at 300 K": {"pure": 16.3, "with_defects": 15.7}, "at 200 K": {"pure": 27.7, "with_defects": 25.7}, "at 400 K": {"pure": 11.8, "with_defects": 11.4}, "at 600 K": {"pure": 7.61, "with_defects": 7.48}, "with boundaries that limit free paths to 20 nm, at 300 K": {"pure": 5.65, "with_defects": 5.39}, "with boundaries that limit free paths to 100 nm, at 300 K": {"pure": 9.04, "with_defects": 8.55}, "with boundaries that limit free paths to 1000 nm, at 300 K": {"pure": 13.1, "with_defects": 12.4}}, "below_which_half_of_the_heat_is_carried_by_relaxation_times_at_300_K": {"frequency_THz": {"pure": 2.2}, "free_path_nm": {"pure": 74}}, "mean_scattering_rates_of_phonons_at_300_K_per_ns": {"1 THz": {"by_the_defects": 0.057, "by_their_mass_alone": 0.0035, "by_their_bonds_alone": 0.053, "in_the_pure_crystal": 21}, "1.5 THz": {"by_the_defects": 0.35, "by_their_mass_alone": 0.019, "by_their_bonds_alone": 0.32, "in_the_pure_crystal": 47}, "2 THz": {"by_the_defects": 1.7, "by_their_mass_alone": 0.07, "by_their_bonds_alone": 1.6, "in_the_pure_crystal": 82}, "3 THz": {"by_the_defects": 8.1, "by_their_mass_alone": 0.36, "by_their_bonds_alone": 7.7, "in_the_pure_crystal": 160}, "4 THz": {"by_the_defects": 32, "by_their_mass_alone": 3.1, "by_their_bonds_alone": 31, "in_the_pure_crystal": 280}, "6 THz": {"by_the_defects": 40, "by_their_mass_alone": 5.7, "by_their_bonds_alone": 32, "in_the_pure_crystal": 380}}}, "lowest_resonance": {"frequency_THz": 7.7}, "the_guest's_neighbours": [{"to": "3 O", "distance_Å": 1.88, "stretching_constant_eV_per_Å2": 7.4}, {"to": "1 O", "distance_Å": 1.93, "stretching_constant_eV_per_Å2": 5.6}, {"to": "2 O", "distance_Å": 1.97, "stretching_constant_eV_per_Å2": 3.5}], "Ga's_neighbours_in_the_pure_crystal": [{"to": "2 O", "distance_Å": 1.94, "stretching_constant_eV_per_Å2": 5.8}, {"to": "1 O", "distance_Å": 1.94, "stretching_constant_eV_per_Å2": 5.4}, {"to": "1 O", "distance_Å": 2.01, "stretching_constant_eV_per_Å2": 3.1}, {"to": "2 O", "distance_Å": 2.08, "stretching_constant_eV_per_Å2": 0.8}], "principal_stiffnesses_against_moving_that_atom_alone_eV_per_Å2": {"Mn": [25.2, 28.8, 30.6], "Ga in the pure crystal": [13.3, 17.4, 19.4]}}, "PBEsol": {"mean_conductivity_at_300_K_without_free_carriers_W_per_m_K": {"pure": 17.2, "1e17 per cm³": 17.2, "1e18 per cm³": 17.2, "1e19 per cm³": 17.1, "1e20 per cm³": 16.4, "1e21 per cm³": 12.7}, "defects_per_cm3_that_lower_it_by": {"a tenth": 2.4e+20, "half": "over 1e21"}, "with_1e20_defects_per_cm3": {"fall_at_300_K_percent": 4.7, "added_thermal_resistivity_at_300_K_m_K_per_kW": 2.8, "conductivity_at_300_K_with_part_of_the_scattering_W_per_m_K": {"the change of mass alone": 17.1, "the change of the bonds alone": 16.5}, "other_conductivities_W_per_m_K": {"along a, at 300 K": {"pure": 12.5, "with_defects": 12.0}, "along b, at 300 K": {"pure": 22.4, "with_defects": 21.2}, "across a and b, at 300 K": {"pure": 16.8, "with_defects": 16.0}, "at 200 K": {"pure": 29.1, "with_defects": 26.8}, "at 400 K": {"pure": 12.3, "with_defects": 11.9}, "at 600 K": {"pure": 7.93, "with_defects": 7.77}, "with boundaries that limit free paths to 20 nm, at 300 K": {"pure": 5.83, "with_defects": 5.54}, "with boundaries that limit free paths to 100 nm, at 300 K": {"pure": 9.48, "with_defects": 8.93}, "with boundaries that limit free paths to 1000 nm, at 300 K": {"pure": 13.8, "with_defects": 13.0}}, "below_which_half_of_the_heat_is_carried_by_relaxation_times_at_300_K": {"frequency_THz": {"pure": 2.2}, "free_path_nm": {"pure": 72}}, "mean_scattering_rates_of_phonons_at_300_K_per_ns": {"1 THz": {"by_the_defects": 0.085, "by_their_mass_alone": 0.0041, "by_their_bonds_alone": 0.082, "in_the_pure_crystal": 18}, "1.5 THz": {"by_the_defects": 0.48, "by_their_mass_alone": 0.022, "by_their_bonds_alone": 0.46, "in_the_pure_crystal": 40}, "2 THz": {"by_the_defects": 2.2, "by_their_mass_alone": 0.084, "by_their_bonds_alone": 2.1, "in_the_pure_crystal": 70}, "3 THz": {"by_the_defects": 8.5, "by_their_mass_alone": 0.37, "by_their_bonds_alone": 8.2, "in_the_pure_crystal": 140}, "4 THz": {"by_the_defects": 29, "by_their_mass_alone": 3.0, "by_their_bonds_alone": 26, "in_the_pure_crystal": 230}, "6 THz": {"by_the_defects": 43, "by_their_mass_alone": 4.1, "by_their_bonds_alone": 36, "in_the_pure_crystal": 350}}}, "lowest_resonance": {"frequency_THz": 7.3}, "the_guest's_neighbours": [{"to": "3 O", "distance_Å": 1.88, "stretching_constant_eV_per_Å2": 7.5}, {"to": "1 O", "distance_Å": 1.94, "stretching_constant_eV_per_Å2": 5.2}, {"to": "2 O", "distance_Å": 1.98, "stretching_constant_eV_per_Å2": 3.3}], "Ga's_neighbours_in_the_pure_crystal": [{"to": "3 O", "distance_Å": 1.95, "stretching_constant_eV_per_Å2": 5.7}, {"to": "1 O", "distance_Å": 2.02, "stretching_constant_eV_per_Å2": 3.2}, {"to": "2 O", "distance_Å": 2.08, "stretching_constant_eV_per_Å2": 1.2}], "principal_stiffnesses_against_moving_that_atom_alone_eV_per_Å2": {"Mn": [23.1, 26.5, 28.5], "Ga in the pure crystal": [12.6, 16.7, 18.4]}}}, "agreement": "At 300 K, 1e20 of these defects per cm³ lower the mean conductivity by 4.7% in r²SCAN, 4.3% in HSE06 and 4.7% in PBEsol. So the methods agree closely on the added resistivity, whose largest value is 1.10 times the smallest. Beside that of the Ga that it replaces, the guest's mean stiffness is 59% higher in r²SCAN, 69% higher in HSE06 and 64% higher in PBEsol. In every method the change of the bonds alone scatters more than that of mass. The lowest resonance is at 7.7 THz in HSE06 and 7.3 THz in PBEsol, but r²SCAN has none in the range that was searched.", "structure": {"host": {"cell_in_Å": {"r²SCAN": {"a": 12.276, "b": 3.047, "c": 5.822, "β": 103.8}, "HSE06": {"a": 12.285, "b": 3.042, "c": 5.807, "β": 103.736}, "PBEsol": {"a": 12.273, "b": 3.049, "c": 5.811, "β": 103.733}}, "sites_in_r²SCAN": [["Ga", "4i", 0.0907, 0.0, 0.295], ["Ga", "4i", 0.3412, 0.0, 0.1853], ["O", "4i", 0.1647, 0.0, 0.6094], ["O", "4i", 0.1733, 0.0, 0.0629], ["O", "4i", 0.4963, 0.0, 0.7561]], "starting_structure": "a measured one from the Crystallography Open Database"}, "the_guest's_place_in_r²SCAN_as_fractions_of_the_cell": [0.341, 0.0, 0.177], "nearby_atoms_in_r²SCAN_in_Å_from_the_guest_with_x_along_a_and_y_in_the_plane_of_a_and_b": [["Mn", 0.0, 0.0, 0.0], ["O", -0.32, -1.44, 1.17], ["O", -0.32, 1.44, 1.17], ["O", 1.85, 0.0, 0.37], ["O", -1.84, 0.0, -0.6], ["O", 0.17, -1.46, -1.33], ["O", 0.17, 1.46, -1.33], ["Ga", -0.01, 3.07, 0.04], ["Ga", 0.0, -3.07, 0.04], ["Ga", -1.74, -1.53, -2.06], ["Ga", -1.74, 1.53, -2.06], ["Ga", -3.24, 0.0, 0.69], ["Ga", 2.9, -1.53, 0.67], ["Ga", 2.9, 1.53, 0.67], ["Ga", 0.11, -1.51, 2.99], ["Ga", 0.11, 1.51, 2.99]]}, "notes": {"on all the methods": ["These values are for this defect alone, spread at random, with no clusters or precipitates. The higher concentrations may be far more than the crystal can dissolve.", "A charged defect comes with free carriers or with other defects that balance its charge, and their own scattering is left out, as is any heat that carriers conduct. For a shallow dopant, the free carriers can scatter more than the dopant does.", "The charge's pull on the ions is included only within the supercell. In 16 tests in r²SCAN, carrying it on to 11 Å by Coulomb's law typically raised the added resistivity by about 10% (from −4 to +21%), so it's probably a little low here, unless other charges screen that pull. The rates at the lowest frequencies typically rose by half, and at most nearly threefold, while some others fell. In 56 more tests it moved the lowest resonance by over 10% in about a tenth, and at most by a factor of two.", "Scattering by the defect's spin, or by its hopping between equivalent distortions, is left out.", "Spin–orbit coupling is left out.", "In r²SCAN, the added resistivity at 1e20 per cm³ changes by 3.1% without the finest mesh of wavevectors, by relaxation times, and by 14% if the second neighbours' own force constants come from the strain alone.", "One of the pure crystal's shear moduli can be found from its long waves in two ways, which elasticity requires to agree. As speeds of sound, they differ by 8% in r²SCAN, probably from errors in the supercell's most distant force constants. ", "The pure crystal's own force constants and scattering rates were calculated once beforehand, in 1,291 core-hours, which the runs below leave out.", "VASP prints its BRMIX warning once in a charged cell's first, rough run, since that starts from neutral atoms' density. That one is harmless."]}, "run_times": ["r²SCAN relaxation in VASP, 3 runs (90 to 160 atoms): 902 to 7,796 s each on 32 vCPUs (AMD EPYC, Intel Xeon).", "r²SCAN force constants in VASP, 10 runs (90 to 160 atoms): 2,232 to 10,153 s each on 32 vCPUs (AMD EPYC, Intel Xeon).", "the change in the force constants, and the supercell's stability, 4 runs: 2 to 3 s each on 4 vCPUs (AMD EPYC, Intel Xeon).", "the T-matrix, and the Boltzmann equation in phono3py, 3 runs: 109 to 187 s each on 16 vCPUs (AMD EPYC, Intel Xeon).", "the scattering's phase shifts, for any resonances, 3 runs: 76 to 81 s each on 16 vCPUs (AMD EPYC).", "HSE06 relaxation in VASP (90 atoms): 3,182 s on 32 vCPUs (AMD EPYC).", "HSE06 single point, with the orbitals' phases, in VASP (90 atoms): 1,360 s on 32 vCPUs (Intel Xeon).", "HSE06 force constants in VASP, 5 runs (90 atoms): 5,490 to 7,955 s each on 32 vCPUs (AMD EPYC).", "PBEsol relaxation in VASP (90 atoms): 1,119 s on 16 vCPUs (Intel Xeon).", "PBEsol force constants in VASP, 2 runs (90 atoms): 2,667 to 3,001 s each on 16 vCPUs (AMD EPYC, Intel Xeon)."]}